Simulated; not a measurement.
{"formula": "PbCuScS3", "space_group": "Cmcm", "property": "electric field gradients and quadrupole couplings", "method": {"name": "r²SCAN", "program": "dft", "known_error": "In our tests on 74 crystals, 83 quadrupole couplings of various elements lay typically 10% from the measured ones, and within 25% four times in five, though small ones can be far off."}, "notes": ["The gradients are for atoms at rest. Vzz is the tensor's principal value of largest size. A coupling is the size of eQVzz/h, for the isotope's tabulated quadrupole moment Q (Stone, IAEA, INDC(NDS)-0833, 2021). A site's number counts its element's sites in the structure's order.", "Spin–orbit coupling is left out, which can move the gradients at and beside Pb. In our tests it moved some heavy elements' by next to nothing, and Bi's in Bi₂Se₃ by over half.", "We haven't compared a gradient at Pb with measurement, so the known error doesn't cover it.", "The remaining notes are on the crystal's structure and ground state.", "r²SCAN puts Cu's and Ag's filled d levels too high, so such a compound's gap is typically 0.6 to 1.1 eV too narrow, and can close.", "With spin–orbit coupling a gap in r²SCAN is usually too narrow, so it needn't be nearer the real one than the gap without."], "caution": "Some of these results are doubtful; see the notes after them.", "structure": {"cell": {"a": 3.802, "b": 12.921, "c": 9.754}, "sites": [["Pb", "4c", 0, 0.25, 0.25], ["Cu", "4c", 0, 0.5322, 0.25], ["Sc", "4a", 0, 0, 0], ["S", "4c", 0, 0.9276, 0.25], ["S", "8f", 0, 0.3674, 0.5572]], "relaxed_in": "r²SCAN", "starting_structure": "a calculated one, made by putting other elements into a structure from the Materials Project or the Crystallography Open Database and relaxing it with the learned potential PET-OMat"}, "values": {"sites": {"Pb": {"Vzz_1e21_V_per_m2": 7.72, "asymmetry": 0.73}, "Cu": {"Vzz_1e21_V_per_m2": 1.14, "asymmetry": 0.88, "Vzz_axis": "along a", "isotope": "63Cu", "quadrupole_coupling_size_MHz": 6.06, "highest_NQR_line_MHz": 3.4}, "Sc": {"Vzz_1e21_V_per_m2": 0.9, "asymmetry": 0.25, "isotope": "45Sc", "quadrupole_coupling_size_MHz": 4.77, "highest_NQR_line_MHz": 1.02}, "S1": {"Vzz_1e21_V_per_m2": -4.44, "asymmetry": 0.07, "isotope": "33S", "quadrupole_coupling_size_MHz": 7.45, "highest_NQR_line_MHz": 3.73}, "S2": {"Vzz_1e21_V_per_m2": 2.5, "asymmetry": 0.24, "isotope": "33S", "quadrupole_coupling_size_MHz": 4.2, "highest_NQR_line_MHz": 2.12}}}, "ground_state": {"method": "r²SCAN", "program": "dft", "energy_above_hull_meV_per_atom": 0, "magnetic_order": "none"}, "notes_on_the_results": {"notes": ["By Löwdin's projections, Cu's d orbitals hold 9.75 electrons, and dxy + dx²−y² − (dxz + dyz)/2 − dz² is −0.01, with z along the axis of Vzz. These counts move charge from anions to cations, so they compare only between sites with like neighbours, and to about 0.03 electron. A positive imbalance makes Vzz more positive, but uneven p orbitals, which aren't counted, often outweigh it.", "Where the asymmetry is near 1, Vzz's sign and axis say little."]}, "run_times": {"this_property": ["r²SCAN single point with electric field gradients (12 atoms, 160 k-points): 26 s on 4 vCPUs (Intel Xeon).", "r²SCAN single point (12 atoms, 160 k-points): 35 s on 4 vCPUs (Intel Xeon).", "Together these used 4.1 vCPU-minutes."]}}